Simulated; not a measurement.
{"property": "core-level binding energies and their shifts (XPS)", "surface": "bare NiSi(010), in the setting Pnma, whose b is the shortest axis", "species": "TaCl5 (tantalum pentachloride), after a reaction on the surface. It is split into Cl3Ta (bonded to the surface's Ni and Si) and 2 × Cl (bonded to the surface's Si). Within the adsorbate 2 Ta–Cl bonds opened.", "structure_from": "r²SCAN+rVV10 in our DFT code relaxed it, after a search with a learned potential. That search was for the whole adsorbate and met this product on the way, so other products may lie lower, and the barrier to it wasn't calculated. In that functional it lies at -3.23 eV from the clean slab and the free adsorbate.", "series": ["Core levels of the products of the adsorption of compounds of Ta on bare NiSi(010), in the setting Pnma, whose b is the shortest axis, changing the ligands", "Core levels of the products of the adsorption of the compounds MCl5 on bare NiSi(010), in the setting Pnma, whose b is the shortest axis, changing the central atom M", "Core levels of the products of the adsorption of TaCl5 on bare silicides and aluminides, changing the compound"], "slab": "The slab was cut from the bulk crystal, with 5 atomic layers. The lowest 2 are held at the bulk's places. Here its cell has 40 Ni, 40 Si, Ta and 5 Cl in all, on 1.13 nm², which makes 0.89 of the added species per nm². This five-layer slab takes a (1×2) distortion of up to 0.5 Å, which is calculated and not a measured one, and an adsorbate can change it. The clean face is metastable, as a rearranged form of a slab of 80 atoms lies about 0.1 eV lower in r²SCAN+rVV10.", "definition": "A binding energy is the energy that takes one electron out of that atom's core shell, with the other electrons relaxed and the nuclei held, as in the main line of an X-ray photoelectron spectrum (XPS). It counts from the Fermi level. For a shift from a gas, the clean face's work function is added. A shift is this line less the other, so that a positive one is a higher binding energy. Its initial-state part is the change in the depth of the shell's Kohn–Sham level without a hole, and its final-state part is the rest, which is negative where the hole is better screened. Satellites, multiplets and vibrations are left out.", "method": "Plane-wave PAW DFT in VASP 6.6.1, in r²SCAN, RPBE and PBEsol, all on that one structure, with a cutoff of 450 eV, real-space projectors, Gaussian smearing of 0.15 eV, a shifted 3×3 mesh, and the Coulomb kernel cut off across the vacuum. The PAW files are Ni, Si_GW, Ta_pv and Cl_GW. Each energy is the difference of two self-consistent total energies, with and without the hole (ΔSCF). The hole is spherical and has no spin, and the rest of the core is frozen. The runs have no spin. The electron goes to the Fermi level. Our own classical correction, for a charge and its mirror image with the calculated dipole, takes out the repulsion of the hole's periodic images. Charges are Bader's, from critic2, and count the hole's own. They're only a rough guide to a shift, since a hole makes its atom's basin swell, and the border between two atoms of one element moves easily. So a species' gain of Bader electrons overstates what the hole draws from the slab, most of all where its atom is bonded to the surface. A bond here is a distance within about 0.4 Å of the sum of two covalent radii.", "scale": "The calculation gives only differences, so each functional is made to match one measured line of each element, which no shift depends on: Ta 4f7/2 at 21.6 eV from the Fermi level in tantalum (as given by the X-Ray Data Booklet); Cl 2p3/2 at 207.39 eV in HCl gas (as given by Beach, 1985); Ni 2p3/2 at 852.8 eV from the Fermi level in NiAl (as given by Hsu et al., 1988); Si 2p3/2 at 107.1 eV in SiH4 gas (our estimate from the 107.3 eV that Ozaki et al., 2016 give for Si 2p, which we take for the doublet's centre).", "known_errors": "Our lab check was on faces of metals, clean and with atoms or small molecules. r²SCAN missed 19 measured shifts of the substrate's own top atoms by 0.07 eV on average, or 20% of their mean size (RPBE by 0.06 eV and PBEsol by 0.06 eV), and by 0.1 at most, and had the right sign in 15 of the 15 of 0.2 eV or more. It missed 34 binding energies by 0.20 eV on average, or 0.05% (RPBE by 0.26 eV and PBEsol by 0.27 eV), and by 0.7 at most. In a change of those from one species or surface to another it missed by 0.29 eV, or 23% of the changes' mean size. That met our own marks. It had no case like this one, with such a species on this sort of substrate, so these values' errors may be larger. A transition metal's own line in a compound is less sure: r²SCAN missed 6 measured shifts of Ti, Cr, Fe and Co between gases by 0.45 eV on average, or 18% (HSE06 by 0.30 eV). The scale of Ta and Ni is set in a metallic crystal, and carries over to other materials less well. On such scales r²SCAN's binding energies of gases were off from measurements by -0.1 to +0.1 eV for Sn, -1.2 to -0.3 eV for Ti, -1.1 to -0.3 eV for Cr, +0.3 to +0.4 eV for Fe and +0.2 to +0.9 eV for Co (at most 0.3%), and no other element was tested. A distance between such a line and another element's has that error too, and shifts between like compounds should be surer. On the molecules by which we chose the PAW files, r²SCAN's shifts differed on average from those of all-electron PySCF, whose whole core relaxes, by 0.19 eV for Ta (6%; 3 molecules; 0.07 eV in the final-state part alone), 0.09 eV for Cl (3%; 7 molecules; 0.03 eV in the final-state part alone), 0.08 eV for Ni (8%; 3 molecules; 0.23 eV in the final-state part alone) and 0.18 eV for Si (7%; 6 molecules; 0.11 eV in the final-state part alone). In tests on Al, Cu or Ru, a line moved by 0.02 eV on average and 0.07 at most with the holes twice as far apart, at the same coverage (6 holes, in PBEsol); by 0.01 eV on average and 0.02 at most with a finer k-mesh (6 holes, in PBEsol); by 0.04 eV on average and 0.14 at most with a cutoff of 600 eV and exact projectors (6 holes, in r²SCAN). At the top of a tall species the holes' distance moved one by 0.11 eV. No thicker slab of a metal was tested. No shift of a surface species from a free molecule was checked against measurements, and such a one also has the error of the face's vacuum level. The lines are for this coverage, and include the field of the species in the other cells. In three PBEsol tests outside metals, a quarter of the coverage moved a line by 0.14 to 0.37 eV, or 14 to 27% of the species' change to the vacuum level. A line also depends on its structure: bonds 0.02 Å shorter moved one molecule's Hf 4f by 0.22 eV.", "not_calculated": "The lines of 1 further sort of atom in or beside the species.", "substrate": {"about": "Its own lines are of a hole in a supercell of 96 atoms of the bulk crystal, at the slab's calculated lattice. The scales' crystals have lattices of their own, so even a pure metal's line can differ a little from the one that sets its scale.", "binding_energy_eV": {"Ni 2p3/2": {"r²SCAN": 853.74, "RPBE": 853.68, "PBEsol": 853.66}, "Si 2p3/2": {"r²SCAN": 99.57, "RPBE": 99.68, "PBEsol": 99.77}}, "clean_face's_work_function_eV": {"r²SCAN": 4.72, "RPBE": 4.54, "PBEsol": 4.73}, "work_function_with_the_species_in_r²SCAN_eV": 4.87}, "lines": [{"line": "Ta 4f7/2", "atom": "Ta1", "which_is": "Ta in Cl3Ta, bonded to 3 Cl, and to Si and 2 Ni of the surface", "atoms_like_it_with_itself": 1, "bond_lengths_ang": {"Cl": [2.28, 2.32, 2.36], "surface Si": [2.46], "surface Ni": [2.51, 2.86]}, "height_over_the_clean_face's_outermost_heavy_atom_ang": 2.1, "binding_energy_eV": {"r²SCAN": 24.38, "RPBE": 24.14, "PBEsol": 24.08}, "shifts": [{"from": "free TaCl5's Ta bonded to 5 Cl", "eV": {"r²SCAN": -4.75, "RPBE": -4.63, "PBEsol": -4.44}, "initial-state_part_in_r²SCAN_eV": -1.7, "final-state_part_in_r²SCAN_eV": -3.05}], "in_r²SCAN": {"bader_charge_without_and_with_the_hole_e": [1.72, 1.17], "species'_gain_of_bader_electrons_with_the_hole": 1.35, "correction_for_the_hole's_images_already_included_eV": 0.0}}, {"line": "Cl 2p3/2", "atom": "Cl2", "which_is": "Cl, bonded to Si of the surface", "atoms_like_it_with_itself": 2, "bond_lengths_ang": {"surface Si": [2.09]}, "height_over_the_clean_face's_outermost_heavy_atom_ang": 2.0, "binding_energy_eV": {"r²SCAN": 198.61, "RPBE": 198.61, "PBEsol": 198.63}, "shifts": [{"from": "free TaCl5's Cl bonded to Ta (the mean of 5 such atoms, at 205.97 eV in r²SCAN, which lie from 205.54 to 206.26)", "eV": {"r²SCAN": -2.63, "RPBE": -2.71, "PBEsol": -2.6}, "initial-state_part_in_r²SCAN_eV": -0.64, "final-state_part_in_r²SCAN_eV": -1.99}], "in_r²SCAN": {"bader_charge_without_and_with_the_hole_e": [-0.76, -0.08], "species'_gain_of_bader_electrons_with_the_hole": 0.46, "correction_for_the_hole's_images_already_included_eV": -0.01}}, {"line": "Cl 2p3/2", "atom": "Cl3", "which_is": "Cl in Cl3Ta, bonded to Ta, and to Ni of the surface", "atoms_like_it_with_itself": 2, "bond_lengths_ang": {"Ta": [2.36], "surface Ni": [2.4]}, "height_over_the_clean_face's_outermost_heavy_atom_ang": 2.6, "binding_energy_eV": {"r²SCAN": 199.24, "RPBE": 199.26, "PBEsol": 199.27}, "shifts": [{"from": "free TaCl5's Cl bonded to Ta (the mean of 5 such atoms, at 205.97 eV in r²SCAN, which lie from 205.54 to 206.26)", "eV": {"r²SCAN": -2.0, "RPBE": -2.06, "PBEsol": -1.96}, "initial-state_part_in_r²SCAN_eV": 0.18, "final-state_part_in_r²SCAN_eV": -2.18}], "in_r²SCAN": {"bader_charge_without_and_with_the_hole_e": [-0.58, -0.02], "species'_gain_of_bader_electrons_with_the_hole": 0.74, "range_of_the_like_atoms'_initial-state_shifts_from_this_one_eV": [0.0, 0.3], "correction_for_the_hole's_images_already_included_eV": -0.02}}, {"line": "Cl 2p3/2", "atom": "Cl4", "which_is": "Cl in Cl3Ta, bonded to Ta", "atoms_like_it_with_itself": 1, "bond_lengths_ang": {"Ta": [2.28]}, "height_over_the_clean_face's_outermost_heavy_atom_ang": 3.5, "binding_energy_eV": {"r²SCAN": 198.76, "RPBE": 198.79, "PBEsol": 198.81}, "shifts": [{"from": "free TaCl5's Cl bonded to Ta (the mean of 5 such atoms, at 205.97 eV in r²SCAN, which lie from 205.54 to 206.26)", "eV": {"r²SCAN": -2.49, "RPBE": -2.53, "PBEsol": -2.42}, "initial-state_part_in_r²SCAN_eV": -0.38, "final-state_part_in_r²SCAN_eV": -2.11}], "in_r²SCAN": {"bader_charge_without_and_with_the_hole_e": [-0.5, 0.04], "species'_gain_of_bader_electrons_with_the_hole": 0.82, "correction_for_the_hole's_images_already_included_eV": -0.05}}, {"line": "Ni 2p3/2", "atom": "Ni5", "which_is": "surface Ni bonded to 4 Si, and to Cl and Ta of the species", "atoms_like_it_with_itself": 1, "bond_lengths_ang": {"Si": [2.27, 2.33, 2.35, 2.4], "species Cl": [2.39], "species Ta": [2.86]}, "height_over_the_clean_face's_outermost_heavy_atom_ang": 0.4, "binding_energy_eV": {"r²SCAN": 852.96, "RPBE": 852.92, "PBEsol": 852.92}, "shifts": [{"from": "the substrate's own line", "eV": {"r²SCAN": -0.78, "RPBE": -0.76, "PBEsol": -0.75}, "initial-state_part_in_r²SCAN_eV": -0.76, "final-state_part_in_r²SCAN_eV": -0.02}], "in_r²SCAN": {"bader_charge_without_and_with_the_hole_e": [-0.33, 0.04], "correction_for_the_hole's_images_already_included_eV": 0.0}}, {"line": "Si 2p3/2", "atom": "Si6", "which_is": "surface Si bonded to 4 Ni and Si, and to Ta of the species", "atoms_like_it_with_itself": 1, "bond_lengths_ang": {"Ni": [2.35, 2.36, 2.4, 2.51], "Si": [2.54], "species Ta": [2.46]}, "height_over_the_clean_face's_outermost_heavy_atom_ang": 0.0, "binding_energy_eV": {"r²SCAN": 99.25, "RPBE": 99.33, "PBEsol": 99.45}, "shifts": [{"from": "the substrate's own line", "eV": {"r²SCAN": -0.32, "RPBE": -0.35, "PBEsol": -0.31}, "initial-state_part_in_r²SCAN_eV": -0.32, "final-state_part_in_r²SCAN_eV": 0.0}], "in_r²SCAN": {"bader_charge_without_and_with_the_hole_e": [0.21, -0.53], "correction_for_the_hole's_images_already_included_eV": 0.0}}, {"line": "Ni 2p3/2", "atom": "Ni7", "which_is": "surface Ni bonded to 5 Si, and to Ta of the species", "atoms_like_it_with_itself": 1, "bond_lengths_ang": {"Si": [2.27, 2.32, 2.34, 2.51, 2.55], "species Ta": [2.51]}, "height_over_the_clean_face's_outermost_heavy_atom_ang": -0.2, "binding_energy_eV": {"r²SCAN": 853.61, "RPBE": 853.53, "PBEsol": 853.52}, "shifts": [{"from": "the substrate's own line", "eV": {"r²SCAN": -0.13, "RPBE": -0.14, "PBEsol": -0.15}, "initial-state_part_in_r²SCAN_eV": -0.15, "final-state_part_in_r²SCAN_eV": 0.02}], "in_r²SCAN": {"bader_charge_without_and_with_the_hole_e": [-0.54, -0.18], "correction_for_the_hole's_images_already_included_eV": 0.0}}, {"line": "Ni 2p3/2", "atom": "Ni8", "which_is": "surface Ni bonded to 4 Si, and to Cl of the species", "atoms_like_it_with_itself": 1, "bond_lengths_ang": {"Si": [2.26, 2.29, 2.35, 2.37], "species Cl": [2.4]}, "height_over_the_clean_face's_outermost_heavy_atom_ang": 0.2, "binding_energy_eV": {"r²SCAN": 852.89, "RPBE": 852.85, "PBEsol": 852.86}, "shifts": [{"from": "the substrate's own line", "eV": {"r²SCAN": -0.85, "RPBE": -0.83, "PBEsol": -0.81}, "initial-state_part_in_r²SCAN_eV": -0.8, "final-state_part_in_r²SCAN_eV": -0.05}], "in_r²SCAN": {"bader_charge_without_and_with_the_hole_e": [-0.29, 0.07], "correction_for_the_hole's_images_already_included_eV": 0.0}}], "agreement_of_the_functionals": {"shifts_whose_sign_they_agree_on": 8, "shifts_whose_sign_they_disagree_on": 0, "their_mean_span": "0.09 eV, or 5% of the shifts' mean size"}, "clean_face's_top_atoms'_binding_energies_in_r²SCAN_eV": ["Si bonded to 4 Ni and Si, 0.0 Å deep: 98.99", "Ni bonded to 4 Si, 0.0 Å deep: 852.90", "Si bonded to 5 Ni, 0.0 Å deep: 99.49", "Ni bonded to 5 Si, 0.1 Å deep: 852.82", "Ni bonded to 6 Si, 1.4 Å deep: 853.49", "Si bonded to 6 Ni and Si, 1.7 Å deep: 99.35", "Ni bonded to 6 Si, 2.0 Å deep: 853.55"], "structure": {"about": "In Å, with z along the outward normal. The atoms with lines are numbered, and the rest of the species and the slab's nearest atoms follow.", "cell_ang": [[10.179, 0.0, 0.0], [0.0, 11.095, 0.0], [0.0, 0.0, 21.0]], "atoms": ["Ta1 0.00 0.00 0.00", "Cl2 2.54 -3.28 -0.06", "Cl3 2.28 0.32 0.50", "Cl4 -0.27 -1.76 1.42", "Ni5 -2.20 0.66 -1.71", "Si6 -0.71 -1.19 -2.03", "Ni7 0.26 1.11 -2.23", "Ni8 2.71 0.42 -1.86", "Cl -1.93 1.13 0.62", "Cl -2.96 -3.22 -0.02", "Si -3.21 -3.85 -1.99", "Si 1.94 -3.86 -1.97", "Si 3.67 1.27 -3.72", "Si -1.42 1.26 -3.75", "Si 4.45 -1.00 -2.30", "Si 2.00 2.65 -2.19", "Si -3.14 2.74 -2.18", "Si 1.31 -0.58 -3.46", "Ni 0.35 -2.79 -3.40", "Si -3.51 -0.47 -3.29", "Ni -2.19 -2.28 -3.50", "Ni 0.32 2.71 -4.15", "Si -0.51 3.54 -2.16", "Ni -4.80 1.10 -2.22", "Ni 0.23 0.47 -5.27", "Ni 2.88 -2.23 -3.50", "Si -0.59 -1.71 -5.26", "Ni 2.80 -0.19 -5.31", "Ni -4.88 -5.37 -2.09", "Si -1.29 -4.43 -3.47", "Ni 2.78 -6.11 -2.25"]}, "run_times": ["the ground state of a slab in VASP, in PBEsol and then RPBE and then r²SCAN (86 atoms): 1,236 s on 16 vCPUs (AMD EPYC).", "a core hole of a slab in VASP, in PBEsol and then RPBE and then r²SCAN, 8 runs (86 atoms): 1,179 to 2,224 s each on 16 vCPUs (AMD EPYC, Intel Xeon)."]}